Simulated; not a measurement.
{"formula": "Ba3WO6", "space_group": "Fm-3m", "property": "barrier to an ion's migration", "of": {"ion": "O", "charge": -2, "mechanism": "vacancy", "path": "the easiest"}, "method": {"name": "a search for hops in the learned potential PET-MAD, which gave no path to be calculated in r²SCAN", "program": "UPET 0.3.1 and ASE 3.30", "known_error": "For doubly charged ions in crystals without moments we have compared only four barriers with measurements, which plain r²SCAN missed by 0.1 to 0.3 eV, three of them too low."}, "notes": ["Within one search, any second potential only recalculates the energies, with no atom moved, and its figures aren't given here.", "The values leave out spin–orbit coupling.", "The remaining notes are on the crystal's structure and ground state.", "A real form can lie above another if it is made at high pressure or temperature. DFT can also misrank two forms, as r²SCAN puts rutile above anatase, and hcp Co above bcc.", "In a wide-gap oxide of Ti, V, Nb, Ta, Mo or W, the gap in r²SCAN is typically 0 to 15% below the measured edge of absorption, by our tests."], "structure": {"cell": {"a": 8.852}, "sites": [["Ba", "4a", 0, 0, 0], ["Ba", "8c", 0.25, 0.25, 0.25], ["W", "4b", 0.5, 0.5, 0.5], ["O", "24e", 0.2831, 0, 0]], "relaxed_in": "r²SCAN", "starting_structure": "a calculated one from the Materials Project"}, "values": {"barrier_eV": null}, "ground_state": {"method": "r²SCAN", "program": "dft", "energy_above_hull_meV_per_atom": 106, "magnetic_order": "none"}, "notes_on_the_results": {"notes": ["No barrier is given, since the perfect crystal is unstable in the learned potential PET-MAD: relaxed from small random shifts, its atoms end up to 1.6 Å from their sites, and its energy falls by 79 meV per atom, which is too far for the search to follow hops between those sites. That rests on structures that the potential relaxed and DFT didn't.", "The remaining notes are on the crystal's structure and ground state.", "The crystal lies 106 meV per atom above another structure of this formula, one built by analogy with a form of Sr₃WO₆, in space group P1."]}, "run_times": {"this_property": ["The learned potential PET-MAD, relaxations and nudged elastic bands for a vacancy's hops, unfinished (79 atoms): 65 s on 16 vCPUs (AMD EPYC)."]}}